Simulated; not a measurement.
{"formula": "HfPd6Zn5", "space_group": "Cmmm", "property": "relaxed structure and formation energy", "method": {"name": "r²SCAN", "program": "dft", "known_error": "On alloys and other crystals with few anions or none in our tests, it missed measured formation enthalpies by 0.05 eV per atom and volumes by 1.5% on average. Its competing phases and elements may have used any of our builds. Put on one zero, their energies agreed within 0.13 meV per atom in nine of ten, but about one magnetic run in fifty ended in another state."}, "notes": ["A learned potential took the relaxation's first steps, and DFT finished it. No distortion of lower symmetry was looked for, except any that an order of spins or orbitals brings, so the crystal may be unstable against one.", "The values with spin–orbit coupling rest on a further run, with no atom moved. All the others leave it out.", "The hull is built from a list of measured and predicted phases of these elements, in the same method. Most of those were relaxed by a learned potential and then loosely by DFT, which in a few left the potential's cell as it was.", "In our tests the cohesive energies of 22 transition metals missed by 0.4 eV per atom on average, and a compound carries its elements' errors in proportion.", "The states at the Fermi level are averaged over about 0.1 eV.", "A label such as Pd1 counts that element's sites, in the structure's order.", "The formation energy is relative to hcp Hf, fcc Pd (ferromagnetic in r²SCAN, unlike the real metal; the moments lower that metal by about 10 meV per Pd atom) and hcp Zn.", "Our list of phases has no other structure of this formula, so none was compared."], "structure": {"cell": {"a": 4.076, "b": 12.155, "c": 7.075}, "sites": [["Hf", "2a", 0, 0, 0], ["Pd", "4l", 0, 0.5, 0.2552], ["Pd", "8n", 0, 0.1686, 0.257], ["Zn", "2d", 0, 0, 0.5], ["Zn", "4i", 0, 0.3275, 0], ["Zn", "4j", 0, 0.337, 0.5]], "relaxed_in": "r²SCAN", "before_relaxation": {"source": "a calculated one from the Alexandria database", "space_group": "Cmmm", "cell": {"a": 4.107, "b": 12.221, "c": 7.217}, "sites": [["Hf", "2a", 0, 0, 0], ["Pd", "4l", 0, 0.5, 0.2516], ["Pd", "8n", 0, 0.1678, 0.2554], ["Zn", "2d", 0, 0, 0.5], ["Zn", "4i", 0, 0.3272, 0], ["Zn", "4j", 0, 0.3361, 0.5]]}}, "values": {"formation_energy_eV_per_atom": -0.615, "energy_above_hull_meV_per_atom": 16, "cohesive_energy_eV_per_atom": 3.81, "band_gap_eV": 0.0, "states_at_fermi_level_per_eV_per_atom": 0.25, "unenhanced_sommerfeld_coefficient_mJ_per_K2_per_mol_of_atoms": 0.6, "density_g_per_cm3": 10.84, "volume_Å3_per_atom": 14.61, "magnetic_order": "none", "formation_energy_with_spin_orbit_eV_per_atom": -0.613, "band_gap_with_spin_orbit_eV": 0.0, "states_at_fermi_level_with_spin_orbit_per_eV_per_atom": 0.26, "dimensions_of_bonding": 3, "is_polar": false, "nearest_neighbours_Å": {"Pd–Zn": 2.63, "Hf–Pd": 2.72}, "neighbours": {"Hf": "8 Pd (4 at 2.72 and 4 at 2.74 Å) and 4 Zn at 2.92 Å [cuboctahedron]", "Pd1": "6 Zn (2 at 2.63, 2 at 2.67 and 2 at 2.77 Å), 2 Hf at 2.72 Å and 4 Pd at 2.89 Å [cuboctahedron]", "Pd2": "7 Zn at 2.65 to 2.73 Å, 1 Hf at 2.74 Å and 4 Pd (2 at 2.84 and 2 at 2.89 Å) [cuboctahedron]", "Zn1": "8 Pd (4 at 2.67 and 4 at 2.68 Å) and 4 Zn at 2.84 Å [cuboctahedron]", "Zn2": "8 Pd (2 at 2.65, 4 at 2.73 and 2 at 2.77 Å), 2 Zn at 2.78 Å and 2 Hf at 2.92 Å [cuboctahedron]", "Zn3": "8 Pd (2 at 2.63 and 6 at 2.67 Å) and 4 Zn (2 at 2.84 and 2 at 2.94 Å) [cuboctahedron]"}, "lowest_mixture_of_other_formulas": [{"formula": "PdZn", "space_group": "P4/mmm", "share_of_atoms": 0.667, "formation_energy_eV_per_atom": -0.596, "structure_is_from": "the Materials Project"}, {"formula": "HfPd2Zn", "space_group": "Pmmn", "share_of_atoms": 0.333, "formation_energy_eV_per_atom": -0.699, "structure_is_from": "OQMD"}], "energy_above_that_mixture_meV_per_atom": 16}, "notes_on_the_results": {"notes": ["No lower state came from starting with parallel spins."]}, "run_times": {"relaxation_and_ground_state": ["The learned potential PET-MAD, first guess at the structure, which DFT may not use (12 atoms): 12 s on 4 vCPUs (AMD EPYC).", "r²SCAN single point, 5 runs (12 atoms): from 16 s (192 k-points, light settings) to 35 s (480 k-points) on 4 vCPUs (AMD EPYC), summing to 2.1 min.", "r²SCAN relaxation (12 atoms, 216 k-points, 6 steps): 13 s on 16 vCPUs (AMD EPYC).", "r²SCAN single point with band energies (12 atoms, 240 k-points, bands at 204 k-points): 15 s on 16 vCPUs (AMD EPYC).", "r²SCAN single point with density of states (12 atoms, 96 k-points, 768-point k-mesh for the density of states): 13 s on 16 vCPUs (AMD EPYC).", "r²SCAN+SOC single point with density of states (12 atoms, 96 k-points, 768-point k-mesh for the density of states): 33 s on 16 vCPUs (AMD EPYC).", "Together these used 29 vCPU-minutes."]}}